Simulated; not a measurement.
{"formula": "Ir3InAl2", "space_group": "P4/mmm", "property": "optical response and colour of a metal", "method": {"name": "r²SCAN", "program": "dft", "known_error": "In our tests on 21 metals, its reflectance near 633 nm missed the measured one by 4 percentage points in the median, but by 19 to 28 in copper, TiN and AuAl₂, and in an earlier test by 38 in VN."}, "notes": ["The spectrum is that of independent particles, without local fields or spin–orbit coupling. The free electrons' damping isn't calculated, but taken as 0.1 eV. The transitions between bands are smeared by 0.1 eV, and their lifetimes, which would smooth peaks and dips, are left out.", "A reflectance is a flat surface's at normal incidence, and the colour is that of its mirror reflection in daylight. They and ε are means over polarisations. The film is free-standing and has that mean ε, and the sunlight is AM1.5G. The sphere is far smaller than the wavelength, and a value for a range is a mean over photon energy.", "The lowest plasmon is taken as the first energy at which ε₁ rises through zero with an ε₂ under 2, or under 5 if that zero is sharp. The strongest peak of energy loss can lie far higher. Over 8 eV ε₁ often grazes zero, so the plasmon can be many eV wide, and another zero could have counted. Its energy hasn't been tested against measurement."], "structure": {"cell": {"a": 2.979, "c": 9.847}, "sites": [["Ir", "1a", 0, 0, 0], ["Ir", "2g", 0, 0, 0.3039], ["In", "1d", 0.5, 0.5, 0.5], ["Al", "2h", 0.5, 0.5, 0.1566]], "relaxed_in": "r²SCAN", "starting_structure": "a calculated one from the Alexandria database"}, "values": {"unscreened_plasma_energy_of_free_electrons_eV": 5.54, "least_unscreened_plasma_energy_over_polarisations_eV": 5.45, "polarisation_of_plasmon_and_onset": "none, as they are those of the mean ε", "lowest_plasmon_eV": 19.86, "interband_onset_eV": null, "reflectance_percent": {"450 nm": 43, "550 nm": 45, "633 nm": 47, "650 nm": 47}, "permittivity_at_633_nm": {"ε1": 1.7, "ε2": 15}, "interband_ε2": {"0.5 eV": 41, "0.75 eV": 28, "1 eV": 20, "1.25 eV": 14, "1.5 eV": 12, "2 eV": 14, "3 eV": 12, "5 eV": 8.1}, "colour_CIELAB": {"L*": 73, "a*": 0, "b*": 3, "C*": 3}, "sunlight_absorbed_by_an_opaque_piece_percent": 45, "daylight_through_a_10_nm_film_percent": 33, "width_of_hyperbolic_range_eV": 0.0, "absorption_of_a_small_sphere_in_water_um2_per_um3": {"400 to 700 nm": 16, "700 to 1350 nm": 8.2}, "mean_interband_ε2_from_800_to_2500_nm": 21}, "ground_state": {"method": "r²SCAN", "program": "dft", "energy_above_hull_meV_per_atom": 17, "magnetic_order": "none"}, "notes_on_the_results": {"notes": ["The free electrons' plasma energy is 5.54 eV (5.5 across c and 5.7 along c). The mean ε₁ first rises through zero at 1.61 eV, but with an ε₂ of 13 that is too damped to count as a plasmon. The lowest zero that is sharp, or has little loss, is the plasmon at 19.86 eV.", "The mean ε₂ of the transitions between bands is already over 1 at 0.3 eV, the lowest energy that is looked at, so no onset is given. A clear window, in which it stays under 1 just above the plasmon, is looked for only where the plasmon lies under 5 eV.", "At 633 nm, by axis, ε is 4.4 + 13i across c and −3.7 + 18i along c. Depending on the polarisation, it reflects 42% across c and 56% along c, a contrast of 14 points.", "The absorption of a small sphere of it in water has no strong, clear peak between 0.5 and 5 eV, but rises to 47 μm² per μm³ by 5 eV. The sphere's plasmon needs ε₁ near −3.5 and a small ε₂.", "From 1.40 eV to 2.82 eV, ε₁ is negative for one polarisation and positive for another, and that is the widest of several such stretches. But to count as hyperbolic it has to be larger in size than ε₂ in both, and no such range is 0.05 eV wide. Within that stretch it comes nearest at 2.24 eV, where ε is 5.1 + 13i across c and −4.3 + 14i along c."]}, "run_times": {"this_property": ["r²SCAN single point with independent-particle optics (6 atoms, 726 k-points, 363-point k-mesh for the optics, 79 bands, k·p interpolation between the k-points): 52 s on 4 vCPUs (AMD EPYC)."]}}